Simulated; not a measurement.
{"material": "amorphous C₅₃H₄₀Si₇ at 1.831 g/cm³", "family": "covalent amorphous films", "design": {"base": "C", "second": "H", "second_percent": 40, "third": "Si", "third_percent": 7, "fourth": null, "fourth_percent": 0, "packing": 76}, "nominal_atomic_percent": {"C": 53.0, "H": 40.0, "Si": 7.0}, "method": "One cell of this glass, which learned potentials quenched from the melt and DFT then relaxed. One cell's values scatter about the glass's. Springs hindered gas molecules from forming while it was hot, and where there is Si they also hinder any O from bonding to C or H. The density is an input. So fast a quench leaves far more dangling bonds than a real film has, and the composition may really crystallise or unmix. VASP then calculated the cells in r²SCAN+rVV10 at one k-point, without spin. A cell counts as relaxed if no force is over 0.15 eV/Å. A learned potential proposes how the ions follow a strain or a field, and directions in which it slides are pinned. That can leave one cell's modulus a fifth too high. The moduli are Voigt's averages, an upper bound. Neighbours are counted within 0.4 Å of the sum of their covalent radii but not across four-membered rings, and their means are over the atoms other than hydrogen. The mean bond length averages each kind of bond's median, and leaves out bonds to hydrogen. The formation energy is from the elements' crystals and molecules, whose runs had their own cutoff and k-meshes, with no correction. The electrons' responses are plain r²SCAN's. The spectrum is of independent electrons on a finer mesh, with the empty bands raised by HSE06's shift. The index is at 633 nm, from ε∞ in a finite field, with that spectrum's dispersion. A defect's absorption can pull a cell's index below √ε∞.", "check_against_measurements": {"summary": "Against measurements on deposited films, at their measured densities, this method's mean error, and its root-mean-square error in a change, were: Young's modulus 15% high and 31% (9 cases, and 4 with no value); index 31% high and 76% (10 cases, and 7 with no value); dielectric constant κ 4% low and 23% (13 cases, and 1 with no value). Over amorphous materials of all sorts, they were 1% high and 2% for 50 bond lengths, and 1% high and 13% for 53 coordination numbers. The index did no better than predicting no change. No formation energy or thermal conductivity was compared.", "properties": {"Young's modulus": {"bar": "missed, with an error in a change of 31%, against a bar of 22% and 143% for predicting no change", "least_change_taken_as_resolved": "37%"}, "dielectric constant κ": {"bar": "missed, with an error in a change of 23%, against a bar of 15% and 40% for predicting no change", "least_change_taken_as_resolved": "27%"}, "mean bond length": {"bar": "missed, with an error in a change of 2.7% among films, against a bar of 2% and 22% for predicting no change", "least_change_taken_as_resolved": "4%"}, "mean coordination number": {"bar": "missed, with an error in a change of 13% (15% among films), against a bar of 10% and 69% for predicting no change", "least_change_taken_as_resolved": "17%"}}, "failed": {"refractive index": "an error in a change of 76%, against a bar of 3.5% and 18% for predicting no change"}}, "atoms_in_the_cell": {"C": 74, "H": 56, "Si": 10}, "density_g_per_cm3": 1.831, "youngs_modulus_gpa": 111.122, "mean_coordination": 3.452, "mean_bond_length_angstrom": 1.605, "formation_energy_ev_per_atom": 0.159, "pressure_gpa": 2.353, "bulk_modulus_gpa": 75.226, "shear_modulus_gpa": 44.314, "failures": [], "structure_from_the_learned_potential": {"cubic_cell_side_angstrom": 10.36, "positions_angstrom": {"C": [[6.484, 5.801, 9.873], [4.397, 4.713, 2.967], [6.822, 9.846, 8.992], [0.279, 0.772, 10.102], [3.335, 7.517, 0.449], [1.756, 6.495, 6.61], [5.091, 4.801, 5.353], [6.423, 9.708, 1.179], [0.764, 4.229, 7.141], [8.77, 4.118, 8.158], [8.515, 7.133, 9.653], [0.09, 0.583, 8.723], [0.697, 10.261, 4.015], [1.572, 0.852, 0.407], [7.405, 0.925, 2.926], [6.275, 1.258, 5.091], [3.502, 3.084, 4.655], [5.219, 8.921, 3.221], [9.796, 1.142, 2.23], [5.216, 1.973, 0.252], [0.793, 8.24, 9.839], [2.115, 6.816, 1.002], [3.52, 3.252, 8.557], [5.229, 9.742, 2.055], [5.084, 4.267, 6.75], [4.082, 9.047, 4.038], [4.29, 4.272, 4.3], [1.732, 7.192, 2.402], [2.931, 0.047, 2.349], [7.396, 3.564, 7.676], [6.258, 9.962, 7.767], [9.755, 5.113, 4.522], [0.942, 6.803, 0.028], [2.114, 1.439, 7.752], [0.602, 0.439, 2.718], [2.821, 1.928, 8.814], [5.845, 4.832, 9.159], [6.483, 1.843, 0.776], [7.146, 0.685, 1.407], [3.699, 8.324, 5.3], [7.168, 3.202, 3.795], [5.78, 5.968, 5.054], [6.243, 7.924, 3.614], [2.823, 1.289, 10.15], [4.132, 0.174, 1.633], [2.985, 9.78, 3.604], [1.025, 0.566, 7.737], [8.528, 5.948, 1.934], [8.743, 1.65, 3.118], [1.379, 7.827, 6.214], [4.07, 1.1, 0.5], [5.976, 9.373, 10.124], [4.822, 9.739, 7.354], [8.712, 8.58, 3.626], [3.988, 3.562, 7.132], [7.261, 6.832, 9.242], [8.249, 10.112, 9.241], [2.223, 8.649, 5.481], [1.859, 9.62, 4.46], [5.777, 6.541, 3.785], [9.03, 0.506, 8.231], [5.353, 5.744, 2.663], [8.316, 3.086, 2.804], [7.574, 8.04, 4.106], [4.694, 8.459, 6.497], [0.851, 5.653, 7.206], [6.444, 1.84, 3.709], [1.695, 0.457, 1.814], [6.22, 4.622, 7.698], [3.053, 3.166, 6.081], [9.971, 3.58, 7.515], [2.139, 2.053, 6.421], [10.303, 8.176, 6.425], [1.575, 3.434, 6.19]], "H": [[0.303, 5.677, 4.71], [8.626, 1.513, 8.117], [8.898, 5.745, 4.763], [8.601, 6.858, 2.524], [5.742, 1.918, 5.774], [5.861, 8.29, 10.086], [6.263, 6.515, 5.847], [2.689, 6.082, 6.241], [9.725, 4.271, 5.204], [1.007, 6.479, 2.796], [4.146, 9.685, 8.206], [6.531, 4.049, 3.613], [7.523, 3.232, 6.645], [8.747, 5.205, 8.081], [1.239, 8.938, 0.175], [2.595, 7.199, 3.063], [4.493, 0.246, 6.777], [10.019, 9.111, 5.969], [10.168, 10.334, 4.622], [4.973, 9.747, 9.956], [5.77, 0.297, 5.052], [7.075, 8.904, 1.534], [5.49, 1.929, 3.191], [4.09, 2.173, 4.518], [3.582, 7.125, 9.819], [6.787, 7.4, 8.441], [5.67, 8.299, 6.042], [8.781, 9.138, 2.708], [7.069, 2.688, 8.242], [1.164, 3.515, 5.189], [7.572, 3.33, 4.805], [4.184, 7.343, 1.108], [9.941, 2.535, 7.245], [9.0, 0.054, 7.236], [1.241, 6.171, 9.543], [9.654, 7.395, 6.03], [0.688, 0.266, 6.758], [1.956, 1.357, 5.616], [6.675, 5.546, 7.346], [4.529, 7.611, 7.169], [7.427, 10.319, 3.403], [2.703, 3.995, 8.692], [1.269, 8.176, 2.423], [7.267, 1.094, 5.519], [2.639, 2.965, 3.994], [10.276, 2.046, 1.716], [3.188, 8.59, 0.368], [7.763, 7.335, 4.912], [9.027, 1.6, 4.18], [9.649, 8.293, 4.066], [10.071, 8.246, 7.49], [3.762, 7.255, 5.061], [2.477, 5.728, 1.079], [1.348, 8.364, 8.905], [6.917, 10.191, 6.942], [10.338, 6.121, 7.645]], "Si": [[4.665, 3.632, 9.957], [0.813, 3.674, 1.288], [6.752, 5.48, 1.368], [8.982, 0.458, 0.603], [9.466, 4.543, 2.794], [3.276, 4.151, 1.494], [7.534, 3.322, 1.093], [9.549, 6.072, 0.381], [9.331, 3.881, 10.028], [9.348, 8.677, 9.735]]}}, "structure_relaxed_by_dft": {"cubic_cell_side_angstrom": 10.36, "positions_angstrom": {"C": [[6.453, 5.798, 9.844], [4.39, 4.74, 2.982], [6.826, 9.813, 8.985], [0.302, 0.823, 10.061], [3.31, 7.569, 0.394], [1.724, 6.448, 6.605], [5.131, 4.786, 5.359], [6.459, 9.754, 1.173], [0.71, 4.186, 7.095], [8.769, 3.986, 8.204], [8.574, 6.97, 9.459], [0.112, 0.583, 8.672], [0.712, 10.276, 4.015], [1.581, 0.897, 0.398], [7.409, 0.965, 2.923], [6.31, 1.238, 5.102], [3.53, 3.075, 4.659], [5.232, 8.909, 3.189], [9.796, 1.15, 2.228], [5.201, 1.984, 0.23], [0.618, 8.322, 10.16], [2.13, 6.81, 0.968], [3.478, 3.288, 8.546], [5.252, 9.765, 2.045], [5.09, 4.242, 6.751], [4.084, 8.993, 3.995], [4.306, 4.276, 4.299], [1.801, 7.101, 2.41], [2.936, 0.042, 2.33], [7.368, 3.47, 7.725], [6.263, 9.948, 7.761], [9.68, 5.216, 4.529], [0.905, 6.837, 0.053], [2.126, 1.445, 7.727], [0.605, 0.441, 2.711], [2.806, 1.943, 8.787], [5.839, 4.81, 9.158], [6.451, 1.9, 0.786], [7.143, 0.752, 1.391], [3.707, 8.277, 5.274], [7.171, 3.23, 3.823], [5.835, 5.945, 5.072], [6.27, 7.921, 3.59], [2.839, 1.279, 10.127], [4.143, 0.174, 1.621], [2.986, 9.74, 3.574], [1.052, 0.517, 7.701], [8.51, 5.996, 1.864], [8.75, 1.68, 3.128], [1.375, 7.789, 6.198], [4.077, 1.092, 0.464], [6.002, 9.361, 10.13], [4.821, 9.723, 7.335], [8.76, 8.593, 3.578], [3.967, 3.575, 7.13], [7.265, 6.771, 9.163], [8.28, 10.038, 9.261], [2.223, 8.609, 5.456], [1.864, 9.6, 4.442], [5.797, 6.564, 3.815], [9.041, 0.458, 8.213], [5.349, 5.78, 2.677], [8.312, 3.124, 2.822], [7.619, 8.062, 4.062], [4.71, 8.441, 6.469], [0.809, 5.614, 7.202], [6.454, 1.862, 3.732], [1.696, 0.467, 1.801], [6.231, 4.568, 7.708], [3.036, 3.185, 6.066], [9.932, 3.505, 7.438], [2.131, 2.056, 6.39], [10.318, 8.173, 6.428], [1.554, 3.436, 6.135]], "H": [[0.178, 5.864, 4.695], [8.59, 1.45, 8.11], [8.767, 5.772, 4.759], [8.62, 6.936, 2.41], [5.785, 1.872, 5.821], [5.921, 8.268, 10.141], [6.349, 6.463, 5.871], [2.657, 6.025, 6.235], [9.72, 4.382, 5.225], [1.143, 6.321, 2.805], [4.141, 9.657, 8.188], [6.522, 4.068, 3.623], [7.488, 3.105, 6.701], [8.731, 5.076, 8.158], [0.612, 8.86, 0.753], [2.702, 7.132, 3.024], [4.487, 0.233, 6.756], [10.009, 9.07, 5.908], [10.197, 0.022, 4.643], [4.984, 9.7, 9.958], [5.803, 0.275, 5.041], [7.131, 8.966, 1.542], [5.489, 1.961, 3.227], [4.16, 2.183, 4.578], [3.518, 7.243, 9.727], [6.772, 7.401, 8.418], [5.689, 8.298, 6.002], [8.837, 9.173, 2.668], [7.0, 2.619, 8.312], [1.164, 3.54, 5.121], [7.572, 3.373, 4.835], [4.196, 7.388, 1.007], [9.89, 2.48, 7.086], [9.008, 0.007, 7.213], [1.213, 6.388, 9.456], [9.61, 7.371, 6.211], [0.741, 0.198, 6.716], [1.987, 1.342, 5.587], [6.724, 5.477, 7.348], [4.563, 7.585, 7.143], [7.416, 10.341, 3.376], [2.652, 4.02, 8.67], [1.281, 8.056, 2.515], [7.316, 1.067, 5.504], [2.69, 2.903, 3.973], [10.309, 2.075, 1.738], [3.132, 8.645, 0.384], [7.806, 7.383, 4.898], [9.039, 1.628, 4.191], [9.697, 8.316, 4.034], [10.173, 8.398, 7.522], [3.759, 7.2, 5.068], [2.489, 5.73, 0.939], [1.403, 8.788, 9.559], [6.919, 10.201, 6.936], [10.285, 6.078, 7.633]], "Si": [[4.628, 3.639, 9.961], [0.842, 3.688, 1.353], [6.709, 5.539, 1.38], [9.0, 0.716, 0.533], [9.442, 4.614, 2.804], [3.274, 4.144, 1.524], [7.503, 3.369, 1.128], [9.562, 5.965, 0.321], [9.353, 3.687, 10.066], [9.33, 8.545, 9.361]]}}, "run_times": ["melt and quenches on learned NEPs in LAMMPS, and an anneal on PET-MAD-S 1.6, 6 runs (139 to 141 atoms): 4,783 to 10,554 s each on 4 vCPUs (AMD EPYC, Intel Xeon).", "r²SCAN+rVV10 relaxation in VASP, 6 runs (139 to 141 atoms): 584 to 1,939 s each on 16 vCPUs (AMD EPYC, Intel Xeon).", "r²SCAN response to a field in VASP (140 atoms): 2,443 s on 16 vCPUs (AMD EPYC).", "r²SCAN+rVV10 force constants in VASP (140 atoms): 961 s on 16 vCPUs (AMD EPYC).", "r²SCAN+rVV10 elastic constants in VASP, 6 runs (139 to 141 atoms): 720 to 1,662 s each on 16 vCPUs (AMD EPYC, Intel Xeon).", "HSE06 levels in VASP, 4 runs (139 to 140 atoms): 95 to 707 s each on 16 vCPUs (AMD EPYC, Intel Xeon).", "r²SCAN optical spectrum in VASP, 4 runs (139 to 140 atoms): 504 to 3,592 s each on 16 vCPUs (AMD EPYC).", "r²SCAN response to a field in VASP, with no result, 3 runs: 52 to 112 s each on 16 vCPUs (AMD EPYC)."]}